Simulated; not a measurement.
{"formula": "TaIr3", "space_group": "Pm-3m", "property": "Bader charges", "method": {"name": "r²SCAN, with Bader's analysis of the density", "program": "our DFT code", "known_error": "In our tests on over 100 crystals, our DFT code's and VASP's mean charges of an element differed by 0.01 e in the median, and by about 0.3 e at most, in perchlorates, where our DFT code's match a calculation with all the electrons."}, "notes": ["A Bader charge is not an oxidation state: in a salt it's usually smaller, and in an alloy it also counts how the atoms share the space.", "Our own script averages the atoms' charges, and gives any maximum of the density on a bond between two like atoms of a non-metal or metalloid to those atoms.", "Electrons between the atoms, as in an electride, count as an atom's unless the density has a maximum there.", "The values leave out spin–orbit coupling."], "values": {"mean_charges_e": {"Ta": 1.8, "Ir": -0.6}, "mean_basin_volumes_Å3": {"Ta": 11.1, "Ir": 16.0}}, "structure": {"cell": {"a": 3.898}, "sites": [["Ta", "1a", 0, 0, 0], ["Ir", "3c", 0, 0.5, 0.5]], "relaxed_in": "r²SCAN", "starting_structure": "a measured one from the Crystallography Open Database"}, "ground_state": {"method": "r²SCAN", "program": "our DFT code", "energy_above_hull_meV_per_atom": 0, "magnetic_order": "none"}, "run_times": {"this_property": ["Our DFT code, r²SCAN single point with Bader charges (4 atoms, 3,456 k-points): 24 s on 4 vCPUs (Intel Xeon)."]}}